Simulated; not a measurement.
{"formula": "V2O5", "space_group": "Pmmn", "property": "relaxed structure and ground state", "method": {"name": "r²SCAN", "program": "dft", "in_general": "The crystal is relaxed with density functional theory in a plane-wave PAW code, using r²SCAN, a meta-GGA functional, with spin. DFT starts from a learned potential's guess (PET-MAD or PET-OMat) where that lies near the starting structure, and from the starting structure too where the guess goes far. A few collinear magnetic orders are tried wherever a moment survives, and the relaxation keeps the starting symmetry unless such an order lowers it. All this is at 0 K, for perfectly ordered crystals, without zero-point energy, spin–orbit coupling, a Hubbard U or long-range dispersion forces."}, "structure": {"origin_choice": 2, "cell": {"a": 3.541, "b": 11.52, "c": 4.374}, "sites": [["V", "4e", 0.25, 0.1016, 0.1128], ["O", "2a", 0.25, 0.25, 1.0052], ["O", "4e", 0.25, 0.1039, 0.4724], ["O", "4e", 0.25, 0.5686, 0.9945]], "relaxed_in": "r²SCAN", "starting_structure": "a measured one from the Crystallography Open Database", "before_relaxation": {"space_group": "Pmmn", "origin_choice": 2, "cell": {"a": 3.564, "b": 11.512, "c": 4.368}, "sites": [["V", "4e", 0.25, 0.1012, 0.1083], ["O", "2a", 0.25, 0.25, 0.999], ["O", "4e", 0.25, 0.1043, 0.469], ["O", "4e", 0.25, 0.5689, 0.997]]}}, "values": {"volume_Å3_per_atom": 12.74, "density_g_per_cm3": 3.39, "formation_energy_eV_per_atom": -2.466, "cohesive_energy_eV_per_atom": 5.83, "band_gap_eV": 2.2, "least_direct_gap_eV": 2.47, "magnetic_order": "none"}, "measured": ["Measured at 292 K: a = 3.564 Å, b = 11.512 Å and c = 4.368 Å (Enjalbert and Galy, Acta Crystallographica C, 1986; COD 2020756). The relaxed volume is 0.4% smaller. In the measured cell, the relaxed fractional coordinates put every atom within 0.03 Å of its measured place."], "notes_on_the_results": {"notes": ["Relaxed V₂O₅: space group Pmmn, 14 atoms in the primitive cell, 12.74 Å³ per atom, 3.39 g/cm³", "Neighbours: V has 5 O (1 at 1.57 and 4 at 1.77 to 2.03 Å) [distorted VO₅ square pyramid]. O1 has 2 V at 1.77 Å (149° apart). O2 has 1 V at 1.57 Å. O3 has 3 V (2 at 1.87 and 1 at 2.03 Å). The shortest V–V distance is 3.10 Å.", "The strongest bonds, judged by their lengths, form layers, and the shortest contact between those is V–O at 2.80 Å. The longer bonds between the layers would make it count as three-dimensional if all were about 0.1 Å shorter, so calling it layered says little about how firmly the layers hold.", "Formation energy: −2.466 eV per atom, from bcc V (space group Im-3m) and O₂ molecules.", "Magnetism: no moments survive from a start with parallel spins.", "Band gap (r²SCAN): 2.20 eV, indirect, from a point near k = (0.45, 0, 0.5) to Γ. The least direct gap is 2.47 eV, at the zone-boundary point k = (0, 0, 0.5). Here k is in the reciprocal axes of the conventional cell."]}, "run_times": {"this_calculation": ["r²SCAN single point (14 atoms, 60 k-points, spin-polarised): 8 s on 4 vCPUs (AMD EPYC).", "r²SCAN relaxation, 2 runs (14 atoms, 60 k-points): 5 s (2 steps) and 11 s (10 steps) on 4 vCPUs (AMD EPYC).", "r²SCAN relaxation (14 atoms, 224 k-points, 2 steps): 11 s on 16 vCPUs (Intel Xeon).", "r²SCAN single point with band energies (14 atoms, 60 k-points, bands at 85 k-points): 4 s on 16 vCPUs (AMD EPYC).", "r²SCAN single point with band energies, 2 runs (14 atoms, 60 k-points): 4 s (bands at 13 k-points) and 4 s (bands at 6 k-points) on 4 vCPUs (AMD EPYC).", "Together these used 6.1 vCPU-minutes."]}}